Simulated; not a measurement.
{"formula": "AgSnSb2Te4", "space_group": "P2/m", "property": "Mössbauer parameters", "of": {"nucleus": "119Sn"}, "method": {"name": "r²SCAN+rVV10", "program": "dft", "known_error": "In our tests its isomer shifts missed 27 measured ones by 0.12 mm/s on average, and its splittings were typically a quarter off, and too large for tin(II)."}, "notes": ["The parameters are for atoms at rest. Velocities are for the γ ray of 23.87 keV. The splitting has the sign of eQVzz, for the excited level's tabulated quadrupole moment Q of −132 mb (Stone, IAEA, INDC(NDS)-0833, 2021).", "The isomer shift is against CaSnO₃ or SnO₂, from the density at the nucleus by a straight line that is fitted to the measured shifts of 27 sites. How well it ranks similar crystals hasn't been tested.", "Spin–orbit coupling is left out, which can move the gradients at and beside Sn, Sb and Te. In our tests it moved some heavy elements' by next to nothing, and Bi's in Bi₂Se₃ by over half."], "caution": "Some of these results are doubtful; see the notes after them.", "values": {"sites": {"Sn": {"isomer_shift_mm_per_s": 3.1, "quadrupole_splitting_mm_per_s": -0.09}}}, "structure": {"cell": {"a": 7.538, "b": 4.385, "c": 7.536, "beta": 109.34}, "sites": [["Ag", "1a", 0, 0, 0], ["Sn", "1e", 0.5, 0.5, 0], ["Sb", "1f", 0, 0.5, 0.5], ["Sb", "1g", 0.5, 0, 0.5], ["Te", "2m", 0.2432, 0, 0.7557], ["Te", "2n", 0.243, 0.5, 0.2434]], "relaxed_in": "r²SCAN+rVV10", "starting_structure": "a calculated one from the Alexandria database"}, "ground_state": {"method": "r²SCAN+rVV10", "program": "dft", "energy_above_hull_meV_per_atom": 76, "magnetic_order": "none"}, "notes_on_the_results": {"notes": ["At Sn, a coarser mesh of k-points changes the quadrupole splitting by 0.03 mm/s.", "So its gradient, in 10²¹ V/m², isn't given as a value: Vzz = +0.92 at 41° to its shortest bond (to Te) and η = 0.88.", "By Löwdin's projections, Sn's valence shell holds 1.78 s and 2.18 p electrons, of which the p orbital along the axis of Vzz holds 0.72 electrons, and the two across it 0.73 each on average. These counts move charge from anions to cations, so they compare only between sites with like neighbours, and to about 0.03 electron. In our tests an imbalance of under 0.2 electron followed the gradient poorly. In a few test crystals an s electron was worth about +3.6 mm/s of shift, and a p electron −0.4."]}, "run_times": {"this_property": ["r²SCAN+rVV10 single point with electric field gradients, 2 runs (8 atoms): 24 s (864 k-points) and 40 s (1,760 k-points) on 16 vCPUs (AMD EPYC).", "r²SCAN+rVV10 single point (8 atoms, 384 k-points): 19 s on 16 vCPUs (AMD EPYC).", "Together these used 22 vCPU-minutes."]}}